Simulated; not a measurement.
{"material": "Cr₃Si on ZnTe(001)", "family": "semiconductors under one contact", "design": {"semiconductor": "ZnTe", "face": "(001)", "contact": "Cr3Si"}, "name": "Cr₃Si on ZnTe(001)", "semiconductor": "ZnTe", "semiconductor_face": "(001)", "contact": "Cr3Si", "contact_structure": "A15", "contact_space_group": "Pm-3n", "spin": "none, so any magnetic order is left out", "terminating_element": null, "segregated_element": null, "method": "Periodic cells of alternating semiconductor and contact, each with two interfaces and its own orientation of the contact, which takes the strain. The learned potential PET-MAD chose each cell's endings and arrangement. Our DFT code then relaxed all but the semiconductor's middle in r²SCAN (PAW, 480 eV). A barrier joins r²SCAN's Fermi level to the bulk's HSE06 band edges through the electrostatic potential in that middle, with spin–orbit coupling in the valence edge. It and the interface energy are means of the cell's two interfaces. The interface energy is against the bulk semiconductor and the strained contact, whose strain energy is the learned potential's, at the chemical potentials given, which are in the middle of any range that is left free, and against the pure element for any added atoms. That with no reservoir has each cell at the potentials that favour it least, of those that the two crystals allow. A relaxation has settled once its forces are under 0.12 eV/Å and the next step promises under 0.03 eV, or once they are under 0.35 eV/Å and two steps have gained under 0.03 eV.", "check_against_measurements": {"summary": "The calculated electron barriers were compared with 84 published values, for cleanly laid metals and a few silicides on 16 semiconductors, and their difference between two semiconductors under one contact was 0.42 eV off (root mean square), or 0.38 eV without two partly finished cases. Diamond, SiC, GaN and ZnO were then set aside, as their barriers had been 0.6 to 1.2 eV off in separate checks of changing the contact, and on the other eleven it was 0.30 eV off, against 0.58 eV for predicting none, with barriers that were 0.16 eV too low on average, and nearly 0.4 eV on ZnS, ZnTe and CdTe. The difference between two contacts on one III–V crystal was worse than predicting none, and so was that between two nitrides or other such compounds on Si or Ge. On Ge, counting a later comparison, six of the seven contacts that were calculated under 0.35 eV measure 0.49 to 0.60. The ordered alloys, InAs, GaSb, AlSb, AlP, BP, BAs, BeTe, CdSe, the polar faces of CdS, compound contacts on any of these but Si and Ge, hole barriers, interface energies and the effect of changing the face are unchecked.", "properties": {"electron barrier": {"bar": "missed, with an error in a change of 0.42 eV, against a bar of 0.40 and 1.50 for predicting no change, once two partly finished cases are counted", "least_change_taken_as_resolved": "0.45 eV"}}, "failed": {"a barrier's change between two contacts on one III–V crystal": "an error in a change of 0.22 eV, against a bar of 0.40 and 0.17 for predicting no change", "a barrier's change between two nitrides or other such compounds on Si or Ge": "an error in a change of 0.36 eV, against a bar of 0.40 and 0.26 for predicting no change"}}, "notes": ["with one cell, the barrier is that of the arrangement found, and another search could give a different one", "every interface is clean and at 0 K; the search lets the outer 3 to 4 Å of each crystal mix, which for a reactive metal can take up most or all of the contact, as that may be only 11 Å thick", "the search is short and can miss the lowest arrangement, and the barriers have no image lowering or band bending", "the k-mesh is shifted to leave out the zone's centre, so states at a band's very edge aren't sampled; a negative barrier means that the Fermi level lies in the band, and its size is rough", "VASP supplied the band edges' small steps from the k-mesh to the true extrema, and the spin–orbit shift"], "caution": "Some of these results are doubtful; see the notes after them.", "electron_barrier_eV": 1.39, "hole_barrier_eV": 0.56, "hse06_band_gap_eV": 1.96, "interface_energy_J_per_m2": 1.88, "interface_energy_with_no_reservoir_J_per_m2": 2.23, "values_are": "means over the cells", "cells_without_a_result": 0, "barrier_standard_error_eV": 0.14, "barrier_standard_error_is": "from the 0.14 eV by which such a contact's cells usually scatter", "chemical_potentials_against_the_elements_eV": {"Zn": -0.57, "Te": -0.57, "Cr": -0.23, "Si": -0.7}, "cells": [{"contact_face": "(100)", "contact_strains_percent": [-3.5, -3.5], "area_angstrom2": 37.4, "formula": "Cr34Si12Te16Zn14", "electron_barrier_eV": 1.39, "hole_barrier_eV": 0.56, "interface_energy_J_per_m2": 1.88, "k_mesh": [4, 4, 1], "largest_force_eV_per_angstrom": 0.051, "relaxation_settled": true, "thickest_mixed_layer_angstrom": 0.0, "contact_atoms": 46, "contact_atoms_over_3.6_angstrom_from_the_semiconductors": 38, "structure_from_the_learned_potential": {"lattice_angstrom": [[4.324, 4.324, 0.0], [-4.324, 4.324, 0.0], [-0.005, -0.015, 37.234]], "species": ["Si", "Si", "Cr", "Cr", "Cr", "Cr", "Cr", "Cr", "Cr", "Cr", "Cr", "Cr", "Si", "Si", "Te", "Te", "Zn", "Zn", "Te", "Te", "Zn", "Zn", "Te", "Te", "Zn", "Zn", "Te", "Te", "Zn", "Zn", "Te", "Te", "Zn", "Zn", "Te", "Te", "Zn", "Zn", "Te", "Te", "Zn", "Zn", "Te", "Te", "Si", "Si", "Cr", "Cr", "Cr", "Cr", "Cr", "Cr", "Si", "Si", "Cr", "Cr", "Cr", "Cr", "Cr", "Cr", "Si", "Si", "Cr", "Cr", "Cr", "Cr", "Cr", "Cr", "Si", "Si", "Cr", "Cr", "Cr", "Cr", "Cr", "Cr"], "cartesian_positions_angstrom": [[2.162, 4.332, -14.47], [-2.162, 4.332, -14.47], [1.064, 2.17, -14.459], [-1.067, 6.493, -14.458], [1.064, 6.493, -14.459], [-1.067, 2.17, -14.458], [0.001, 4.332, -13.207], [0.001, 0.009, -13.207], [-2.162, 3.203, -12.292], [-2.162, 5.455, -12.293], [2.162, 3.203, -12.292], [2.162, 5.456, -12.292], [-0.001, 2.171, -12.206], [-0.002, 6.495, -12.206], [-2.163, 4.33, -9.891], [2.161, 4.329, -9.891], [-0.002, 4.325, -8.424], [-4.325, 4.325, -8.424], [0.0, 2.163, -6.883], [0.0, 6.487, -6.883], [2.162, 6.486, -5.35], [2.162, 2.162, -5.35], [-2.162, 4.324, -3.822], [2.162, 4.324, -3.822], [4.324, 4.324, -2.293], [0.0, 4.324, -2.293], [0.0, 2.162, -0.764], [0.0, 6.486, -0.764], [2.162, 6.486, 0.764], [2.162, 2.162, 0.764], [-2.162, 4.324, 2.293], [2.162, 4.324, 2.293], [4.324, 4.324, 3.822], [0.0, 4.324, 3.822], [0.0, 2.162, 5.35], [0.0, 6.486, 5.35], [2.162, 6.483, 6.87], [2.162, 2.16, 6.87], [-2.164, 4.321, 8.404], [2.159, 4.321, 8.404], [-0.003, 8.644, 9.947], [-0.003, 4.32, 9.948], [-0.003, 2.158, 11.415], [-0.003, 6.482, 11.415], [2.154, 4.317, 13.725], [-2.17, 4.317, 13.725], [-1.125, 2.156, 13.821], [-1.125, 6.48, 13.821], [1.115, 2.154, 13.822], [1.115, 6.477, 13.822], [-0.007, 4.318, 14.736], [4.316, 4.318, 14.736], [-0.005, 2.156, 16.0], [-0.005, 6.479, 16.0], [2.157, 5.383, 15.984], [-2.167, 5.383, 15.984], [2.156, 3.251, 15.986], [-2.168, 3.251, 15.986], [-0.005, 4.316, 17.08], [-0.005, 8.64, 17.08], [2.157, 4.317, 18.24], [-2.167, 4.317, 18.24], [1.069, 2.154, 18.253], [1.069, 6.478, 18.253], [-1.081, 6.478, 18.253], [-1.081, 2.154, 18.253], [-0.005, 4.316, 19.382], [4.319, 4.316, 19.382], [-0.006, 2.155, 20.521], [-0.006, 6.479, 20.521], [2.156, 5.391, 20.511], [-2.168, 5.391, 20.511], [2.156, 3.242, 20.511], [-2.168, 3.242, 20.511], [-0.005, 4.315, 21.68], [-0.005, 8.639, 21.68]]}, "structure_relaxed_in_r2scan": {"lattice_angstrom": [[4.324, 4.324, 0.0], [-4.324, 4.324, 0.0], [-0.004, -0.007, 37.337]], "species": ["Si", "Si", "Cr", "Cr", "Cr", "Cr", "Cr", "Cr", "Cr", "Cr", "Cr", "Cr", "Si", "Si", "Te", "Te", "Zn", "Zn", "Te", "Te", "Zn", "Zn", "Te", "Te", "Zn", "Zn", "Te", "Te", "Zn", "Zn", "Te", "Te", "Zn", "Zn", "Te", "Te", "Zn", "Zn", "Te", "Te", "Zn", "Zn", "Te", "Te", "Si", "Si", "Cr", "Cr", "Cr", "Cr", "Cr", "Cr", "Si", "Si", "Cr", "Cr", "Cr", "Cr", "Cr", "Cr", "Si", "Si", "Cr", "Cr", "Cr", "Cr", "Cr", "Cr", "Si", "Si", "Cr", "Cr", "Cr", "Cr", "Cr", "Cr"], "cartesian_positions_angstrom": [[2.162, 4.328, -14.474], [-2.162, 4.328, -14.474], [1.064, 2.166, -14.531], [-1.064, 6.49, -14.531], [1.064, 6.49, -14.531], [-1.064, 2.166, -14.531], [-0.0, 4.328, -13.232], [-0.0, 0.005, -13.232], [-2.162, 3.129, -12.268], [-2.162, 5.528, -12.268], [2.162, 3.129, -12.268], [2.162, 5.528, -12.268], [-0.0, 2.166, -12.244], [0.0, 6.49, -12.244], [-2.162, 4.328, -9.892], [2.162, 4.328, -9.892], [0.0, 4.325, -8.411], [-4.324, 4.325, -8.411], [-0.0, 2.163, -6.876], [0.0, 6.487, -6.876], [2.162, 6.486, -5.35], [2.162, 2.162, -5.35], [-2.162, 4.324, -3.822], [2.162, 4.324, -3.822], [4.324, 4.324, -2.293], [0.0, 4.324, -2.293], [0.0, 2.162, -0.764], [0.0, 6.486, -0.764], [2.162, 6.486, 0.764], [2.162, 2.162, 0.764], [-2.162, 4.324, 2.293], [2.162, 4.324, 2.293], [4.324, 4.324, 3.822], [0.0, 4.324, 3.822], [0.0, 2.162, 5.35], [0.0, 6.486, 5.35], [2.162, 6.485, 6.866], [2.162, 2.162, 6.866], [-2.163, 4.323, 8.388], [2.161, 4.323, 8.388], [-0.001, 8.647, 9.919], [-0.001, 4.323, 9.919], [-0.002, 2.161, 11.399], [-0.002, 6.485, 11.399], [2.158, 4.322, 13.747], [-2.166, 4.322, 13.747], [-1.203, 2.16, 13.773], [-1.203, 6.484, 13.773], [1.195, 2.16, 13.776], [1.195, 6.483, 13.776], [-0.004, 4.322, 14.736], [4.32, 4.322, 14.736], [-0.004, 2.16, 15.979], [-0.004, 6.483, 15.979], [2.158, 5.386, 16.035], [-2.166, 5.386, 16.035], [2.158, 3.257, 16.035], [-2.166, 3.257, 16.035], [-0.004, 4.322, 17.085], [-0.004, 8.645, 17.085], [2.158, 4.321, 18.279], [-2.166, 4.322, 18.279], [1.056, 2.16, 18.284], [1.056, 6.483, 18.284], [-1.064, 6.483, 18.284], [-1.064, 2.16, 18.284], [-0.004, 4.321, 19.42], [4.32, 4.321, 19.42], [-0.004, 2.16, 20.561], [-0.004, 6.483, 20.561], [2.158, 5.381, 20.556], [-2.166, 5.381, 20.556], [2.158, 3.261, 20.556], [-2.166, 3.261, 20.556], [-0.004, 4.321, 21.756], [-0.004, 8.645, 21.756]]}}], "notes_on_the_results": {"notes": ["in cell 1 the two interfaces together are rich in the semiconductor's anions, as the search could choose among a face's endings and add atoms; a real contact with fewer to draw on could have another barrier", "the search could add or remove atoms at the chemical potentials given, as if from a reservoir, and the interface energy includes what that gained; had the two crystals been their only source, with pure elements left over, the same cells would give 2.23 J/m², or less if those elements reacted in turn", "the calculated gap is 0.2 to 0.4 eV narrower than the measured one"]}, "run_times": ["structure search with the learned potential PET-MAD, 2 runs (76 to 192 atoms): 588 to 1,567 s each on 16 vCPUs (AMD EPYC).", "r²SCAN relaxation in our DFT code (76 atoms): 109 s on 16 vCPUs (AMD EPYC).", "r²SCAN single point in our DFT code (76 atoms): 177 s on 16 vCPUs (AMD EPYC)."]}